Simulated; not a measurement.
{"formula": "C10H12Cl2CuN4O2", "space_group": "P-1", "property": "magnetic ground state among collinear orders", "method": {"name": "r²SCAN+rVV10", "program": "dft", "known_error": "On insulators without a U in our tests, it told rightly whether a magnet has a net moment or is an antiferromagnet in 124 of 135, missed measured ordered moments by 0.4 μB on average, and gave an order to 9 of 22 that really have none. Its competing phases and elements may have used any of our builds. Put on one zero, their energies agreed within 0.13 meV per atom in nine of ten, but about one magnetic run in fifty ended in another state."}, "notes": ["The moments are spins alone, and a site's is that within a sphere whose radius is about 0.4 of its atom's shortest bond.", "A label such as N1 counts that element's sites, in the structure's order.", "r²SCAN binds monovalent Cu in halides too weakly against divalent Cu and the metal, by 0.3 to 0.5 eV for each Cu atom in our tests against measurement. So it makes the real CuCl, CuBr and CuI unstable, and halides with less Cu too stable.", "Without a U, the gap in r²SCAN+rVV10 of a compound with moments on an open d shell can be several times too narrow."], "caution": "Some of these results are doubtful; see the notes after them.", "structure": {"cell": {"a": 3.72, "b": 7.256, "c": 11.428, "alpha": 89.6, "beta": 88.26, "gamma": 82.18}, "sites": [["Cu", "1a", 0, 0, 0], ["C", "2i", 0.0173, 0.4428, 0.7569], ["C", "2i", 0.0454, 0.3368, 0.858], ["C", "2i", 0.1332, 0.9065, 0.2427], ["C", "2i", 0.1689, 0.7931, 0.3428], ["C", "2i", 0.3068, 0.7582, 0.5427], ["O", "2i", 0.2868, 0.869, 0.4378], ["N", "2i", 0.0296, 0.8392, 0.1436], ["N", "2i", 0.0907, 0.6205, 0.3441], ["H", "2i", 0.0849, 0.5835, 0.7587], ["H", "2i", 0.0462, 0.7114, 0.5631], ["H", "2i", 0.1339, 0.3881, 0.9393], ["H", "2i", 0.1934, 0.0482, 0.2427], ["H", "2i", 0.3796, 0.8496, 0.6104], ["H", "2i", 0.4864, 0.3627, 0.4677], ["Cl", "2i", 0.4278, 0.7899, 0.9083]], "relaxed_in": "r²SCAN+rVV10", "starting_structure": "a measured one from the Crystallography Open Database"}, "values": {"magnetic_order": "antiferromagnetic", "kind_of_order_is_decided_in_this_method": true, "net_moment_μB_per_formula_unit": 0.0, "site_moments_μB": {"Cu": [0.6, -0.6], "N1": [0.05, -0.05], "Cl": [0.09, -0.09]}, "list_of_orders": [{"order": "the ground state's order (spins opposed in all of the Cu–Cu pairs at 3.72 Å, none at 7.26 Å and none at 11.43 Å)", "energy_meV_per_magnetic_atom": -3.8}, {"order": "spins opposed in all of the Cu–Cu pairs at 3.72 Å, none at 7.26 Å and all at 11.43 Å", "energy_meV_per_magnetic_atom": -3.8}, {"order": "spins opposed in all of the Cu–Cu pairs at 3.72 Å, all at 7.26 Å and none at 11.43 Å", "energy_meV_per_magnetic_atom": -3.7}, {"order": "spins opposed in all of the Cu–Cu pairs at 3.72 Å, all at 7.26 Å and all at 11.43 Å", "energy_meV_per_magnetic_atom": -3.7}, {"order": "parallel spins", "energy_meV_per_magnetic_atom": 0}]}, "ground_state": {"method": "r²SCAN+rVV10", "program": "dft", "energy_above_hull_meV_per_atom": 283}, "notes_on_the_results": {"notes": ["By their coarse meshes of k-points, the list's energies can be several meV off.", "Its volume ends 5% smaller than in the measured structure from which it began. The calculation leaves out thermal and zero-point expansion.", "Spins are opposed in all of the Cu–Cu pairs at 3.72 Å. The spins form alternating (100) layers, 3.7 Å apart.", "This is the lowest state found from ten collinear starts. The list's distances and energies, per Cu, are from rougher runs with fewer k-points, on the structure relaxed from parallel spins. With the full k-points, and relaxed only where that promised a gain, this state lies 3.8 meV per Cu below parallel spins. Relaxing this order promised next to no gain, so its structure is the one to which the parallel start relaxed. The list leaves out further states, from −1.8 up."]}}